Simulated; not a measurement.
{"formula": "Ta3W", "space_group": "Cm", "property": "electric field gradients and quadrupole couplings", "method": {"name": "r²SCAN", "program": "dft", "known_error": "In our tests on 74 crystals, 83 quadrupole couplings of various elements lay typically 10% from the measured ones, and within 25% four times in five, though small ones can be far off."}, "notes": ["The gradients are for atoms at rest. Vzz is the tensor's principal value of largest size. A coupling is the size of eQVzz/h, for the isotope's tabulated quadrupole moment Q (Stone, IAEA, INDC(NDS)-0833, 2021). A site's number counts its element's sites in the structure's order.", "Spin–orbit coupling is left out, which can move the gradients at and beside Ta and W. In our tests it moved some heavy elements' by next to nothing, and Bi's in Bi₂Se₃ by over half.", "We haven't compared a gradient at W1, W2, W3 and W4 with measurement, so the known error doesn't cover it."], "caution": "Some of these results are doubtful; see the notes after them.", "structure": {"cell": {"a": 9.255, "b": 9.223, "c": 6.526, "beta": 90.08}, "sites": [["Ta", "2a", 0, 0, 0], ["Ta", "2a", 0.0004, 0, 0.4955], ["Ta", "2a", 0.2547, 0, 0.75], ["Ta", "2a", 0.5046, 0, 0.495], ["Ta", "4b", 0.0021, 0.253, 0.2446], ["Ta", "4b", 0.0021, 0.2533, 0.7502], ["Ta", "4b", 0.2524, 0.2527, 0.495], ["Ta", "4b", 0.2522, 0.2526, 0.9997], ["W", "2a", 0.2537, 0, 0.2456], ["W", "2a", 0.5038, 0, 0.9991], ["W", "2a", 0.7506, 0, 0.2452], ["W", "2a", 0.7509, 0, 0.7489]], "relaxed_in": "r²SCAN", "starting_structure": "a calculated one from the Alexandria database"}, "values": {"sites": {"Ta1": {"Vzz_1e21_V_per_m2": -6.22, "asymmetry": 0.92, "Vzz_axis": "towards a neighbouring W", "isotope": "181Ta", "quadrupole_coupling_size_MHz": 477, "highest_NQR_line_MHz": 92.9}, "Ta2": {"Vzz_1e21_V_per_m2": -6.58, "asymmetry": 0.8, "Vzz_axis": "towards a neighbouring W", "isotope": "181Ta", "quadrupole_coupling_size_MHz": 504, "highest_NQR_line_MHz": 101}, "Ta3": {"Vzz_1e21_V_per_m2": -4.19, "asymmetry": 0.32, "Vzz_axis": "at 12° to its shortest bond (to W)", "isotope": "181Ta", "quadrupole_coupling_size_MHz": 321, "highest_NQR_line_MHz": 68.1}, "Ta4": {"Vzz_1e21_V_per_m2": -8.11, "asymmetry": 0.55, "Vzz_axis": "at 50° to its shortest bond (to W)", "isotope": "181Ta", "quadrupole_coupling_size_MHz": 622, "highest_NQR_line_MHz": 129}, "Ta5": {"Vzz_1e21_V_per_m2": -4.22, "asymmetry": 0.22, "Vzz_axis": "along its bonds to Ta and W", "isotope": "181Ta", "quadrupole_coupling_size_MHz": 323, "highest_NQR_line_MHz": 68.9}, "Ta6": {"Vzz_1e21_V_per_m2": -4.13, "asymmetry": 0.43, "Vzz_axis": "at 14° to its shortest bond (to W)", "isotope": "181Ta", "quadrupole_coupling_size_MHz": 316, "highest_NQR_line_MHz": 66.5}, "Ta7": {"Vzz_1e21_V_per_m2": -6.29, "asymmetry": 0.79, "Vzz_axis": "towards a neighbouring W", "isotope": "181Ta", "quadrupole_coupling_size_MHz": 482, "highest_NQR_line_MHz": 96.4}, "Ta8": {"Vzz_1e21_V_per_m2": -6.75, "asymmetry": 0.98, "isotope": "181Ta", "quadrupole_coupling_size_MHz": 518, "highest_NQR_line_MHz": 99.5}, "W1": {"Vzz_1e21_V_per_m2": -2.64, "asymmetry": 0.19}, "W2": {"Vzz_1e21_V_per_m2": -4.29, "asymmetry": 0.94}, "W3": {"Vzz_1e21_V_per_m2": -3.04, "asymmetry": 0.73}, "W4": {"Vzz_1e21_V_per_m2": -3.41, "asymmetry": 0.98}}}, "ground_state": {"method": "r²SCAN", "program": "dft", "energy_above_hull_meV_per_atom": 30, "magnetic_order": "none"}, "notes_on_the_results": {"notes": ["At Ta1, a coarser mesh of k-points changes the gradient by 7%.", "At Ta3, a coarser mesh of k-points changes the gradient by 8%.", "At Ta4, a coarser mesh of k-points changes the gradient by 7%.", "At Ta5, a coarser mesh of k-points changes the gradient by 14%.", "At Ta6, a coarser mesh of k-points changes the gradient by 9%.", "At Ta8, a coarser mesh of k-points changes the gradient by 6%.", "By Löwdin's projections, Ta2's d orbitals hold 4.10 electrons, and dxy + dx²−y² − (dxz + dyz)/2 − dz² is +0.02, with z along the axis of Vzz; Ta4's d orbitals hold 4.14 electrons, and dxy + dx²−y² − (dxz + dyz)/2 − dz² is +0.04, with z along the axis of Vzz; Ta8's d orbitals hold 4.13 electrons, and dxy + dx²−y² − (dxz + dyz)/2 − dz² is +0.02, with z along the axis of Vzz. These counts move charge from anions to cations, so they compare only between sites with like neighbours, and to about 0.03 electron. A positive imbalance makes Vzz more positive, but uneven p orbitals, which aren't counted, often outweigh it.", "At W1, W2, W3 and W4, a coarser mesh of k-points may change the gradient by up to a quarter, or by 0.04 × 10²¹ V/m² where it is small.", "Where the asymmetry is near 1, Vzz's sign and axis say little.", "The remaining notes are on the crystal's structure and ground state.", "The crystal lies 30 meV per atom above another structure of this formula, one from Alexandria in space group Immm."]}, "run_times": {"this_property": ["r²SCAN single point with electric field gradients, 2 runs (16 atoms): 29 s (320 k-points) and 47 s (700 k-points) on 16 vCPUs (AMD EPYC).", "r²SCAN single point (16 atoms, 320 k-points): 38 s on 16 vCPUs (AMD EPYC).", "Together these used 30 vCPU-minutes."]}}